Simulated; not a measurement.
{"property": "core-level binding energies and their shifts (XPS)", "surface": "bare Al(111)", "species": "iPrOH (isopropanol), adsorbed whole. Its O is bonded to 1 Al of the surface.", "structure_from": "r²SCAN+rVV10 in our DFT code relaxed it, after a search with a learned potential. It's the lowest structure found in which the adsorbate stays whole, and its reactions, which may lead lower, weren't searched for. In that functional it lies at -0.69 eV from the clean slab and the free adsorbate.", "series": ["Core levels after adsorption of water and the alcohols, ROH, on bare Al(111), changing the group R", "Core levels after adsorption of iPrOH on the close-packed faces of bare metals, changing the metal"], "slab": "The slab was cut from the bulk crystal, with 4 atomic layers. The lowest 2 are held at the bulk's places. Here its cell has 64 Al, 3 C, O and 8 H in all, on 1.10 nm², which makes 0.91 of the added species per nm².", "definition": "A binding energy is the energy that takes one electron out of that atom's core shell, with the other electrons relaxed and the nuclei held, as in the main line of an X-ray photoelectron spectrum (XPS). It counts from the Fermi level. For a shift from a gas, the clean face's work function is added. A shift is this line less the other, so that a positive one is a higher binding energy. Its initial-state part is the change in the depth of the shell's Kohn–Sham level without a hole, and its final-state part is the rest, which is negative where the hole is better screened. Satellites, multiplets and vibrations are left out.", "method": "Plane-wave PAW DFT in VASP 6.6.1, in r²SCAN, RPBE and PBEsol, all on that one structure, with a cutoff of 450 eV, real-space projectors, Gaussian smearing of 0.15 eV, a Γ-centred 3×3 mesh, and the Coulomb kernel cut off across the vacuum. The PAW files are Al_GW, C, O and H. Each energy is the difference of two self-consistent total energies, with and without the hole (ΔSCF). The hole is spherical and has no spin, and the rest of the core is frozen. The runs have no spin. The electron goes to the Fermi level. Our own classical correction, for a charge and its mirror image with the calculated dipole, takes out the repulsion of the hole's periodic images. Charges are Bader's, from critic2, and count the hole's own. They're only a rough guide to a shift, since a hole makes its atom's basin swell, and the border between two atoms of one element moves easily. So a species' gain of Bader electrons overstates what the hole draws from the slab, most of all where its atom is bonded to the surface. A bond here is a distance within about 0.4 Å of the sum of two covalent radii.", "scale": "The calculation gives only differences, so each functional is made to match one measured line of each element, which no shift depends on: O 1s at 539.9 eV in H2O gas (as given by Ozaki et al., 2016); C 1s at 290.84 eV in CH4 gas (as given by Wang and Chong, 2025); Al 2p3/2 at 72.7 eV from the Fermi level in aluminium (as given by Preobrajenski et al., 2021).", "known_errors": "Our lab check was on faces of metals, clean and with atoms or small molecules. r²SCAN missed 19 measured shifts of the substrate's own top atoms by 0.07 eV on average, or 20% of their mean size (RPBE by 0.06 eV and PBEsol by 0.06 eV), and by 0.1 at most, and had the right sign in 15 of the 15 of 0.2 eV or more. It missed 34 binding energies by 0.20 eV on average, or 0.05% (RPBE by 0.26 eV and PBEsol by 0.27 eV), and by 0.7 at most. In a change of those from one species or surface to another it missed by 0.29 eV, or 23% of the changes' mean size. That met our own marks. It had no case like this one, with such a species on this sort of substrate, so these values' errors may be larger. On the molecules by which we chose the PAW files, r²SCAN's shifts differed on average from those of all-electron PySCF, whose whole core relaxes, by 0.03 eV for O (2%; 8 molecules; 0.05 eV in the final-state part alone), 0.05 eV for C (1%; 10 molecules; 0.03 eV in the final-state part alone) and 0.15 eV for Al (6%; 6 molecules; 0.09 eV in the final-state part alone). In tests on Al, Cu or Ru, a line moved by 0.02 eV on average and 0.07 at most with the holes twice as far apart, at the same coverage (6 holes, in PBEsol); by 0.01 eV on average and 0.02 at most with a finer k-mesh (6 holes, in PBEsol); by 0.04 eV on average and 0.14 at most with a cutoff of 600 eV and exact projectors (6 holes, in r²SCAN). At the top of a tall species the holes' distance moved one by 0.11 eV. No thicker slab of a metal was tested. No shift of a surface species from a free molecule was checked against measurements, and such a one also has the error of the face's vacuum level. The lines are for this coverage, and include the field of the species in the other cells. In three PBEsol tests outside metals, a quarter of the coverage moved a line by 0.14 to 0.37 eV, or 14 to 27% of the species' change to the vacuum level. A line also depends on its structure: bonds 0.02 Å shorter moved one molecule's Hf 4f by 0.22 eV.", "substrate": {"about": "Its own lines are of a hole in a supercell of 64 atoms of the bulk crystal, at the slab's calculated lattice. The scales' crystals have lattices of their own, so even a pure metal's line can differ a little from the one that sets its scale.", "binding_energy_eV": {"Al 2p3/2": {"r²SCAN": 72.65, "RPBE": 72.64, "PBEsol": 72.64}}, "clean_face's_work_function_eV": {"r²SCAN": 4.07, "RPBE": 3.97, "PBEsol": 4.1}, "work_function_with_the_species_in_r²SCAN_eV": 3.08}, "lines": [{"line": "O 1s", "atom": "O1", "which_is": "O in iPrOH, bonded to H and C, and to Al of the surface", "atoms_like_it_with_itself": 1, "bond_lengths_ang": {"H": [0.97], "C": [1.47], "surface Al": [2.0]}, "height_over_the_clean_face's_outermost_heavy_atom_ang": 2.3, "binding_energy_eV": {"r²SCAN": 534.07, "RPBE": 533.97, "PBEsol": 534.04}, "shifts": [{"from": "free iPrOH's O bonded to H and C", "eV": {"r²SCAN": -0.35, "RPBE": -0.52, "PBEsol": -0.42}, "initial-state_part_in_r²SCAN_eV": 2.66, "final-state_part_in_r²SCAN_eV": -3.01}], "in_r²SCAN": {"bader_charge_without_and_with_the_hole_e": [-1.34, -0.99], "species'_gain_of_bader_electrons_with_the_hole": 0.49, "correction_for_the_hole's_images_already_included_eV": -0.02}}, {"line": "C 1s", "atom": "C2", "which_is": "C in iPrOH, bonded to H, O and 2 C", "atoms_like_it_with_itself": 1, "bond_lengths_ang": {"H": [1.09], "O": [1.47], "C": [1.51, 1.51]}, "height_over_the_clean_face's_outermost_heavy_atom_ang": 3.3, "doubt": "With a hole in every cell the work function is under 2 eV, so the species probably draws too many electrons. In one such test, putting the holes twice as far apart cut those by 30%, and the line by 0.11 eV.", "binding_energy_eV": {"r²SCAN": 287.46, "RPBE": 287.33, "PBEsol": 287.36}, "shifts": [{"from": "free iPrOH's C bonded to H, O and 2 C", "eV": {"r²SCAN": -0.72, "RPBE": -0.87, "PBEsol": -0.85}, "initial-state_part_in_r²SCAN_eV": 1.64, "final-state_part_in_r²SCAN_eV": -2.36}], "in_r²SCAN": {"bader_charge_without_and_with_the_hole_e": [0.41, -0.67], "species'_gain_of_bader_electrons_with_the_hole": 0.49, "correction_for_the_hole's_images_already_included_eV": -0.07}}, {"line": "C 1s", "atom": "C3", "which_is": "C in iPrOH, bonded to 3 H and C", "atoms_like_it_with_itself": 2, "bond_lengths_ang": {"H": [1.09, 1.09, 1.09], "C": [1.51]}, "height_over_the_clean_face's_outermost_heavy_atom_ang": 4.3, "doubt": "With a hole in every cell the work function is under 2 eV, so the species probably draws too many electrons. In one such test, putting the holes twice as far apart cut those by 30%, and the line by 0.11 eV. The hole draws much of an electron from the slab, although it lies over 4 Å above the surface. That state may be weak in a spectrum, whose main line would then lie higher.", "binding_energy_eV": {"r²SCAN": 286.27, "RPBE": 286.16, "PBEsol": 286.14}, "shifts": [{"from": "free iPrOH's C bonded to 3 H and C (the mean of 2 such atoms, at 290.64 eV in r²SCAN, which lie from 290.56 to 290.73)", "eV": {"r²SCAN": -0.31, "RPBE": -0.49, "PBEsol": -0.43}, "initial-state_part_in_r²SCAN_eV": 1.32, "final-state_part_in_r²SCAN_eV": -1.63}], "in_r²SCAN": {"bader_charge_without_and_with_the_hole_e": [-0.03, -1.13], "species'_gain_of_bader_electrons_with_the_hole": 0.49, "correction_for_the_hole's_images_already_included_eV": -0.09}}, {"line": "Al 2p3/2", "atom": "Al4", "which_is": "surface Al bonded to 9 Al, and to O of the species", "atoms_like_it_with_itself": 1, "bond_lengths_ang": {"Al": "2.83 to 3.01", "species O": [2.0]}, "height_over_the_clean_face's_outermost_heavy_atom_ang": 0.3, "binding_energy_eV": {"r²SCAN": 73.22, "RPBE": 73.22, "PBEsol": 73.2}, "shifts": [{"from": "the substrate's own line", "eV": {"r²SCAN": 0.56, "RPBE": 0.57, "PBEsol": 0.56}, "initial-state_part_in_r²SCAN_eV": 0.54, "final-state_part_in_r²SCAN_eV": 0.02}], "in_r²SCAN": {"bader_charge_without_and_with_the_hole_e": [0.56, -0.69], "correction_for_the_hole's_images_already_included_eV": 0.0}}], "agreement_of_the_functionals": {"shifts_whose_sign_they_agree_on": 4, "shifts_whose_sign_they_disagree_on": 0, "their_mean_span": "0.13 eV, or 27% of the shifts' mean size"}, "clean_face's_top_atoms'_binding_energies_in_r²SCAN_eV": ["Al bonded to 9 Al, 0.0 Å deep: 72.58", "Al bonded to 12 Al, 2.3 Å deep: 72.63"], "structure": {"about": "In Å, with z along the outward normal. The atoms with lines are numbered, and the rest of the species and the slab's nearest atoms follow.", "cell_ang": [[11.281, 0.0, 0.0], [-5.641, 9.77, 0.0], [0.0, 0.0, 22.0]], "atoms": ["O1 0.00 0.00 0.00", "C2 -0.96 0.37 1.05", "C3 -0.30 1.35 1.99", "Al4 -0.12 0.04 -2.00", "C -1.50 -0.88 1.71", "H 0.53 0.88 2.52", "H 0.09 2.21 1.44", "H -1.02 1.70 2.73", "H -1.76 0.87 0.48", "H -0.69 -1.42 2.22", "H -2.25 -0.61 2.45", "H -1.95 -1.54 0.97", "H 0.65 -0.64 0.33", "Al -1.52 2.48 -2.25", "Al -2.94 0.02 -2.26", "Al 1.31 -2.42 -2.22", "Al 2.72 0.02 -2.23", "Al 1.30 2.48 -2.26", "Al -1.53 -2.42 -2.27", "Al -1.50 0.83 -4.55", "Al -0.10 -1.58 -4.54", "Al 1.29 0.83 -4.54"]}, "run_times": ["the ground state of a slab in VASP, in PBEsol and then RPBE and then r²SCAN (76 atoms): 563 s on 16 vCPUs (Intel Xeon).", "a core hole of a slab in VASP, in PBEsol and then RPBE and then r²SCAN, 4 runs (76 atoms): 519 to 749 s each on 16 vCPUs (Intel Xeon)."]}